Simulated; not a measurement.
{"formula": "YAuTe2", "space_group": "R3m", "property": "one free layer's structure and bands, and the energy to peel it off the crystal", "method": {"name": "r²SCAN+rVV10, with HSE06 for the gap that is marked so", "program": "dft", "known_error": "In our tests its exfoliation energies lay within the wide scatter of measurements for three crystals and 35% under the one measurement for a fourth, the gaps of 11 monolayers were on average a fifth narrower than tunnelling spectra give on a substrate (which itself narrows them), and the ionisation energies of three dichalcogenides were within 0.15 eV of the usual values on a substrate, so that with the narrow gaps their affinities came out 0.4 to 0.6 eV too large, while wide-gap BN's ionisation energy was 1.5 eV too small. Those tests were all without HSE06."}, "notes": ["The layer is polar, so its ionisation energies and affinities are for its lower face and then its upper one, by the heights in its structure.", "The layer's other figures leave out spin–orbit coupling.", "The shortest contact between the crystal's layers is Te–Te.", "The layer was relaxed with about 14 Å of vacuum between its images, keeping its symmetry, and wasn't tested for distortions or unstable vibrations. Its cell is converged to about 0.3% by its stress, with any steps made between relaxations in fixed cells.", "The space group and the ground state are the bulk crystal's, as are the sizes of the errors in the later notes, though their warnings about the method hold for the layer too.", "The remaining notes are on the crystal's structure and ground state.", "Without spin–orbit coupling, a narrow gap in r²SCAN+rVV10 of a compound of Sb, Te, Hg or Tl can be too wide as well as too narrow.", "With spin–orbit coupling a gap in r²SCAN+rVV10 is usually too narrow, so it needn't be nearer the real one than the gap without."], "caution": "Some of these results are doubtful; see the notes after them.", "structure": {"free_layer": {"layer_group_in_its_standard_setting": "p3m1", "cell": {"a": 4.517, "b": 4.517, "gamma": 120.0}, "columns": ["element", "x", "y", "height_Å"], "atoms": [["Y", 0.0, 0.0, -0.407], ["Au", 0.3333, 0.6667, 1.04], ["Te", 0.3333, 0.6667, -1.946], ["Te", 0.6667, 0.3333, 1.946]], "relaxed_in": "r²SCAN+rVV10"}, "bulk_crystal": {"cell": {"a": 4.527, "c": 20.987}, "sites": [["Y", "3a", 0, 0, 0], ["Au", "3a", 0, 0, 0.4032], ["Te", "3a", 0, 0, 0.26], ["Te", "3a", 0, 0, 0.7781]], "relaxed_in": "r²SCAN+rVV10", "starting_structure": "a calculated one from the Alexandria database"}}, "values": {"exfoliation_energy_meV_per_Å2": 17.8, "exfoliation_energy_meV_per_atom": 79, "layer_band_gap_eV": 1.05, "layer_gap_is_direct": true, "layer_valence_top_at": "Γ", "layer_conduction_bottom_at": "Γ", "layer_band_gap_hse06_eV": 1.49, "layer_band_gap_with_spin_orbit_eV": 0.81, "layer_ionisation_energy_eV": [5.32, 5.19], "layer_electron_affinity_eV": [4.27, 4.15], "layer_step_in_vacuum_level_eV": 0.12, "layer_magnetic_order": "none", "layer_thickness_between_outermost_nuclei_Å": 3.89, "layer_strain_when_freed_percent": -0.2, "layer_spacing_in_the_crystal_Å": 7.0, "shortest_contact_between_layers_Å": 4.07}, "ground_state": {"method": "r²SCAN+rVV10", "program": "dft", "energy_above_hull_meV_per_atom": 76, "magnetic_order": "none"}, "notes_on_the_results": {"notes": ["Where the edges lie is less sure than the gap, since other valleys may come close.", "In HSE06, by the DFT code, at the same positions and without spin–orbit coupling or a dipole correction, the layer's gap is 1.49 eV, direct or nearly so. The crystal's gap in HSE06 is 1.01 eV.", "In the DFT code's r²SCAN+rVV10, with no dipole correction, the layer's gap is 0.81 eV with spin–orbit coupling and 1.05 eV without.", "The remaining notes are on the crystal's structure and ground state.", "Another structure of this formula, one from Alexandria in space group Cm, lies 33 meV per atom below the crystal."]}, "run_times": {"this_property": ["r²SCAN+rVV10 single point, 8 runs (4 atoms): from 5 s (49 k-points, cell with vacuum) to 14 s (294 k-points) on 4 vCPUs (AMD EPYC), summing to 61 s.", "r²SCAN+rVV10 relaxation in a fixed cell, 3 runs (4 atoms, 49 k-points, cell with vacuum, 6 steps): 7 to 11 s each on 4 vCPUs (AMD EPYC), summing to 26 s.", "r²SCAN+rVV10 single point with band energies, 4 runs (4 atoms, 25 k-points, cell with vacuum): from 5 s (bands at 8 k-points) to 12 s (bands at 50 k-points) on 4 vCPUs (AMD EPYC), summing to 33 s.", "HSE06 single point with band energies, 2 runs (4 atoms): 15 s (108 k-points, bands at 2 k-points) and 20 s (72 k-points, bands at 1 k-point, cell with vacuum) on 16 vCPUs (AMD EPYC).", "r²SCAN+rVV10+SOC single point with band energies (4 atoms, 36 k-points, bands at 9 k-points, cell with vacuum): 15 s on 4 vCPUs (AMD EPYC).", "r²SCAN+rVV10+SOC single point with band energies (4 atoms, 36 k-points, with a search for the band edges over many further k-points, cell with vacuum): 10 s on 16 vCPUs (Intel Xeon).", "Together these used 21 vCPU-minutes."]}}